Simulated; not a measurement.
{"formula": "LiAl", "space_group": "Fd-3m", "property": "relaxed structure and ground state", "method": {"name": "r²SCAN", "program": "ABINIT 10.8.3", "in_general": "The crystal is relaxed with density functional theory in ABINIT, a plane-wave PAW code, using r²SCAN, a meta-GGA functional, with spin. DFT starts from a learned potential's guess (PET-MAD or PET-OMat) where that lies near the starting structure, and from the starting structure too where the guess goes far. A few collinear magnetic orders are tried wherever a moment survives, and the relaxation keeps the starting symmetry unless such an order lowers it. All this is at 0 K, for perfectly ordered crystals, without zero-point energy, spin–orbit coupling, a Hubbard U or long-range dispersion forces. ABINIT's PAW files are the JTH set, which was made with PBE."}, "structure": {"origin_choice": 2, "cell": {"a": 6.344}, "sites": [["Li", "8a", 0.125, 0.125, 0.125], ["Al", "8b", 0.375, 0.375, 0.375]], "relaxed_in": "r²SCAN", "starting_structure": "a calculated one from the Materials Project", "before_relaxation": {"space_group": "Fd-3m", "origin_choice": 2, "cell": {"a": 6.327}, "sites": [["Li", "8a", 0.125, 0.125, 0.125], ["Al", "8b", 0.375, 0.375, 0.375]]}}, "values": {"volume_Å3_per_atom": 15.96, "density_g_per_cm3": 1.77, "formation_energy_eV_per_atom": -0.204, "band_gap_eV": 0.0, "magnetic_order": "none"}, "notes_on_the_results": {"notes": ["Relaxed LiAl: space group Fd-3m, 4 atoms in the primitive cell, 15.96 Å³ per atom, 1.77 g/cm³", "Neighbours: Li has 10 Al (4 at 2.75 and 6 at 3.17 Å) and 4 Li at 2.75 Å. Al has 10 Li (4 at 2.75 and 6 at 3.17 Å) and 4 Al at 2.75 Å.", "Formation energy: −0.204 eV per atom, from bcc Li (space group Im-3m) and fcc Al (space group Fm-3m).", "Magnetism: no moments survive from a start with parallel spins.", "Band gap (r²SCAN): none, as the valence and conduction bands overlap, by at least 0.38 eV. The density of states at the Fermi level, averaged over about 0.1 eV, is 0.15 per eV per atom."]}, "run_times": {"this_calculation": ["ABINIT, r²SCAN single point (4 atoms, 4×4×4 k-mesh, spin-polarised, light settings): 40 s on 16 vCPUs (AMD EPYC).", "The learned potential PET-OMat, finite-difference Hessian to precondition DFT's relaxation, 2 runs (4 atoms): 9 to 13 s each on 4 vCPUs.", "ABINIT, r²SCAN relaxation, 2 runs (4 atoms, 3 steps): 63 s (7×7×7 k-mesh) and 94 s (12×12×12 k-mesh) on 16 vCPUs (AMD EPYC).", "ABINIT, r²SCAN single point with band energies (4 atoms, 9×9×9 k-mesh, bands at 275 k-points): 70 s on 16 vCPUs (AMD EPYC).", "Together these used 73 vCPU-minutes."]}}